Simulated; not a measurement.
{"formula": "K3O(NO2)", "space_group": "I4cm", "property": "Pockels effect", "method": {"name": "r²SCAN perturbation theory for χ⁽²⁾, the Raman tensors, the Born charges and the vibrations at Γ, in a clamped cell at 0 K and at low optical frequency", "program": "The DFT code, with our own scripts for combining those by Veithen, Gonze and Ghosez's formula", "known_error": "The error of these figures isn't known, since our tests against measurement counted no such run."}, "caution": "Some of these results are doubtful; see the notes after them.", "structure": {"cell": {"a": 7.157, "c": 10.37}, "sites": [["K", "4a", 0, 0, 0], ["K", "8c", 0.1868, 0.6868, 0.2603], ["N", "4b", 0.5, 0, 0.0314], ["O", "4a", 0, 0, 0.2462], ["O", "8c", 0.1054, 0.6054, 0.9657]], "relaxed_in": "r²SCAN", "starting_structure": "a measured one from the Crystallography Open Database"}, "values": {"largest_r_pm_per_V": null, "largest_n3r_pm_per_V": null, "largest_n3r_over_the_permittivity_along_the_field_pm_per_V": null}, "ground_state": {"method": "r²SCAN", "program": "dft", "energy_above_hull_meV_per_atom": 22, "magnetic_order": "none"}, "notes_on_the_results": {"notes": ["This run failed a check, so its figures are only in these notes, as calculated, and aren't given as values. In r²SCAN the least direct gap is only 0.41 eV, under our limit of 0.7 eV, below which a response of third order depends strongly on the gap, and may not be converged.", "The electrons' response keeps r²SCAN's own gap, which is about 0.3 eV on its k-mesh, though a mesh can miss the band edges. The cell is clamped, as above its acoustic resonances, so the part that a piezoelectric strain adds is left out.", "r in pm/V, with its electrons' and its ions' parts in brackets, and x, y and z along a, b and c: r₅₁ = +23.3 (+17.8, +5.55), r₃₃ = +17.4 (+23.6, −6.27), r₁₃ = +16.3 (+17.0, −0.70), and symmetry gives the rest.", "The largest coefficient for any polarisation of the light and direction of the field is 28.8 pm/V, for light polarised at θ = 44° from z, at any φ, and a field at θ = 54° and at the light's φ. The clamped permittivity along that field is 10.7.", "Of that coefficient, taken as positive, the electrons give +26.4 pm/V and the ions +2.42. The ions' largest parts come from the vibrations at 115 cm⁻¹ (+4.40 pm/V, with its kinetic energy 39% on K, 33% on N and 28% on O), 143 cm⁻¹ (−1.73 pm/V, with 79% on K and 20% on O) and 242 cm⁻¹ (+1.55 pm/V, with 69% on O and 30% on K).", "The electrons' refractive index n at low frequency is 2.294 for light polarised across c and 2.242 along it. A field E changes the refractive index n by −n³rE/2.", "The product n³r reaches 336 pm/V, for about the same light and field as r.", "The ratio of n³r to the clamped permittivity along the field reaches 31.6 pm/V, for about the same light and field as r.", "The remaining notes are on the crystal's structure and ground state.", "In r²SCAN, a gap as narrow as this crystal's is often half the real one, or less."]}, "run_times": {"this_property": ["r²SCAN DFPT Raman tensors and χ⁽²⁾ with their ground state (14 atoms, 4×4×4 k-mesh, 7×7×7 k-mesh for the density and further k-points of its own for the field's response): 2.8 min on 16 vCPUs (Intel Xeon).", "r²SCAN DFPT Γ-point phonons, permittivity and Born charges with their ground state (14 atoms, 144 k-points, further k-points of its own for the field's response): 1.8 min on 16 vCPUs (Intel Xeon).", "Together these used 74 vCPU-minutes."]}}